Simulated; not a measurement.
{"formula": "Ba8InGa2", "space_group": "C2/m", "property": "orbital make-up of the electronic states", "method": {"name": "r²SCAN, with Löwdin's projections of the states", "program": "our DFT code", "known_error": "In our tests on 61 crystals, our DFT code and VASP agreed within 0.05 eV on a centre and 1 point on a share nine times in ten, but another choice of orbitals often changes a share by 10 to 60% of itself, and typically moves a centre by 0.1 eV, or by 0.3 for an early metal's d and 0.7 for a metal's p."}, "notes": ["Our DFT code projects the states on free atoms' orbitals, made orthogonal by Löwdin's method, and our own script averages over energy, so counts and shares are approximate.", "A shell's centre is the mean energy of the middle 80% of its filled states, over all its element's atoms, and its marks are the means around their 10% and 90% points. Its count includes its share of the bonds, so a formally empty shell has one too.", "Energies are from the Fermi level, and states are counted down to −17 eV. A shell may have gaps between its marks, so its centre is a mean and needn't be a level. Weight in a distant band can pull a mark far out, and the centre too.", "Densities of states are of both spins, and are converged to about 5%, except beside narrow peaks and in dips. Those at the Fermi level are averaged over about 0.1 eV, so beside a steep edge they take in its tail.", "The rest of the states lies in shells that aren't named, such as most elements' outer s, or in no orbital, as between the atoms. Most metals' empty p shells aren't projected on, so their neighbours' counts and shares take in part of that weight.", "The empty d shell of Ba is projected on for the shares, and not for the counts.", "The d shell of Ba is wide enough to take in part of the neighbours' states, so its weight at the Fermi level can be too high.", "These states are calculated without spin–orbit coupling, which would split Ba 5p and In 5p."], "caution": "The crystal's structure or ground state is in some doubt; see the notes after the results.", "values": {"filled_shells": {"Ba 5p": {"electrons_per_atom": 6.0, "centre_eV": -14.46, "lower_mark_eV": -14.8, "upper_mark_eV": -14.2}, "In 5s": {"electrons_per_atom": 1.7, "centre_eV": -4.9, "lower_mark_eV": -5.2, "upper_mark_eV": -3.9}, "In 5p": {"electrons_per_atom": 3.5, "centre_eV": -0.85, "lower_mark_eV": -2.8, "upper_mark_eV": -0.3}, "Ga 4s": {"electrons_per_atom": 1.7, "centre_eV": -5.35, "lower_mark_eV": -5.6, "upper_mark_eV": -4.7}, "Ga 4p": {"electrons_per_atom": 3.5, "centre_eV": -0.79, "lower_mark_eV": -2.6, "upper_mark_eV": -0.3}}, "states_at_the_fermi_level_per_eV_per_atom": 0.52, "mean_states_per_eV_per_atom_in_ranges_from_the_fermi_level": {"−1.5 to 0 eV": 1.01, "−0.3 to 0 eV": 0.72, "0 to 0.3 eV": 0.55, "0 to 1.5 eV": 1.17}, "shares_at_the_fermi_level_percent": {"Ba 5d": 62, "Ga 4p": 16, "In 5p": 9, "Ga 4s": 1, "the rest": 12}, "states_at_the_fermi_level_per_eV_per_atom_of_its_element": {"Ba 5d": 0.44, "In 5s": 0.023, "In 5p": 0.5, "Ga 4s": 0.019, "Ga 4p": 0.46}}, "structure": {"cell": {"a": 20.917, "b": 5.961, "c": 8.364, "beta": 109.36}, "sites": [["Ba", "4i", 0.1, 0, 0.4526], ["Ba", "4i", 0.1718, 0, 0.9633], ["Ba", "4i", 0.3015, 0, 0.6893], ["Ba", "4i", 0.466, 0, 0.2116], ["In", "2a", 0, 0, 0], ["Ga", "4i", 0.315, 0, 0.3043]], "relaxed_in": "r²SCAN", "starting_structure": "a calculated one from the Alexandria database"}, "ground_state": {"method": "r²SCAN", "program": "our DFT code", "energy_above_hull_meV_per_atom": 10, "magnetic_order": "ferromagnetic"}, "notes_on_the_results": {"notes": ["Within 1.5 eV of the Fermi level the density of states, per eV and atom and averaged over about 0.1 eV, is highest (1.64) at +1.45 eV. Within 1.5 eV of the Fermi level it is lowest (0.43) at −1.15 eV.", "The remaining notes are on the crystal's structure and ground state.", "DFT often gives a metal weak moments that the real one lacks, so this one's may not be real."]}, "run_times": {"this_property": ["Our DFT code, r²SCAN single point with density of states, 2 runs (11 atoms, 180 k-points, 1,296-point k-mesh for the density of states, spin-polarised): 4.1 to 4.6 min each on 16 vCPUs (AMD EPYC).", "Of these, the runs added for the analysis of the shells (methods run: r²SCAN) used 65 vCPU-minutes.", "Of these, the runs added for the analysis of the Fermi level (methods run: r²SCAN) used 74 vCPU-minutes.", "A calculation may also rest on runs that weren't added for it."]}}